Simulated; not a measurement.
{"material": "Pd₂B on GaAs(110)", "family": "metallic compounds on III–V and II–VI semiconductors", "design": {"semiconductor": "GaAs", "face": "(110)", "contact": "Pd2B"}, "name": "Pd₂B on GaAs(110)", "semiconductor": "GaAs", "semiconductor_face": "(110)", "contact": "Pd2B", "contact_structure": "relaxed from COD 1511294", "contact_space_group": "Pnnm", "spin": "none, so any magnetic order is left out", "terminating_element": null, "segregated_element": null, "method": "Periodic cells of alternating semiconductor and contact, each with two interfaces and its own orientation of the contact, which takes the strain. The learned potential PET-MAD chose each cell's endings and arrangement. Our DFT code then relaxed all but the semiconductor's middle in r²SCAN (PAW, 480 eV). A barrier joins r²SCAN's Fermi level to the bulk's HSE06 band edges through the electrostatic potential in that middle, with spin–orbit coupling in the valence edge. It and the interface energy are means of the cell's two interfaces. The interface energy is against the bulk semiconductor and the strained contact, whose strain energy is the learned potential's, at the chemical potentials given, which are in the middle of any range that is left free, and against the pure element for any added atoms. That with no reservoir has each cell at the potentials that favour it least, of those that the two crystals allow. A relaxation has settled once its forces are under 0.12 eV/Å and the next step promises under 0.03 eV, or once they are under 0.35 eV/Å and two steps have gained under 0.03 eV.", "check_against_measurements": {"summary": "This method failed its comparison with measurements on such contacts. Against 47 published barriers of cleanly laid contacts on III–V crystals, nearly all pure metals and two on an antimony-covered face, it was 0.30 eV off (root mean square), and 0.19 eV too low on average. The difference between two contacts on one crystal was 0.22 eV off, which is worse than the 0.17 eV of predicting none, though the difference between two semiconductors under one metal did beat that. These compounds, the ordered alloys and interface energies are unchecked. So these values are this method's, and aren't known to be a real contact's.", "properties": {}}, "notes": ["arsenic's chemical potential is against its layers as r²SCAN relaxed them, which lie much further apart than in grey arsenic", "every interface is clean and at 0 K; the search lets the outer 3 to 4 Å of each crystal mix, which for a reactive metal can take up most or all of the contact, as that may be only 11 Å thick", "the search is short and can miss the lowest arrangement, and the barriers have no image lowering or band bending", "the k-mesh is shifted to leave out the zone's centre, so states at a band's very edge aren't sampled; a negative barrier means that the Fermi level lies in the band, and its size is rough", "VASP supplied the band edges' small steps from the k-mesh to the true extrema, and the spin–orbit shift"], "electron_barrier_eV": 0.67, "hole_barrier_eV": 0.56, "hse06_band_gap_eV": 1.23, "interface_energy_J_per_m2": 0.62, "interface_energy_with_no_reservoir_J_per_m2": 0.88, "values_are": "means over the cells", "cells_without_a_result": 0, "barrier_standard_error_eV": 0.1, "barrier_standard_error_is": "from the 0.14 eV by which such a contact's cells usually scatter", "chemical_potentials_against_the_elements_eV": {"Ga": -0.45, "As": -0.45, "Pd": -0.21, "B": -0.43}, "cells": [{"contact_face": "(010)", "contact_strains_percent": [4.0, -1.7], "area_angstrom2": 45.5, "formula": "As26B12Ga26Pd30", "electron_barrier_eV": 0.62, "hole_barrier_eV": 0.61, "interface_energy_J_per_m2": 0.58, "k_mesh": [6, 4, 1], "largest_force_eV_per_angstrom": 0.065, "relaxation_settled": true, "thickest_mixed_layer_angstrom": 0.0, "contact_atoms": 42, "contact_atoms_over_3.6_angstrom_from_the_semiconductors": 28, "structure_from_the_learned_potential": {"lattice_angstrom": [[0.0, 5.671, 0.0], [-8.019, 0.0, 0.0], [1.316, 0.938, 38.306]], "species": ["Pd", "Pd", "Pd", "B", "B", "B", "Pd", "Pd", "Pd", "Pd", "Pd", "Pd", "Ga", "As", "Ga", "As", "As", "As", "Ga", "Ga", "Ga", "Ga", "As", "As", "Ga", "As", "Ga", "As", "Ga", "As", "Ga", "As", "Ga", "As", "Ga", "As", "Ga", "As", "Ga", "As", "Ga", "As", "Ga", "As", "Ga", "As", "Ga", "As", "Ga", "As", "Ga", "As", "As", "As", "Ga", "Ga", "Ga", "Ga", "As", "As", "As", "Ga", "As", "Ga", "Pd", "Pd", "Pd", "Pd", "Pd", "Pd", "B", "B", "B", "Pd", "Pd", "Pd", "Pd", "Pd", "Pd", "B", "B", "B", "Pd", "Pd", "Pd", "Pd", "Pd", "Pd", "B", "B", "B", "Pd", "Pd", "Pd"], "cartesian_positions_angstrom": [[-4.299, 5.242, -16.159], [-1.614, 1.479, -16.134], [-6.96, 3.375, -16.116], [-7.627, 1.471, -15.359], [-4.97, 3.349, -15.359], [-2.281, 5.277, -15.34], [-3.003, 3.406, -14.597], [-5.668, 1.514, -14.526], [-0.323, 5.352, -14.513], [-3.085, 0.611, -13.718], [-0.34, 2.451, -13.641], [-5.628, 4.414, -13.635], [-6.173, 2.373, -12.264], [-7.8, 4.464, -12.283], [-2.321, 2.487, -12.184], [-3.742, 4.545, -12.102], [-6.009, 1.402, -10.036], [-1.998, 1.428, -9.996], [-0.007, 5.648, -10.072], [-3.993, 5.687, -9.942], [-6.026, 2.842, -8.017], [-1.987, 2.84, -8.001], [0.002, 4.259, -8.046], [-4.01, 4.225, -8.003], [-4.01, 0.0, -6.015], [-6.015, 1.418, -6.015], [0.0, 0.0, -6.015], [-2.005, 1.418, -6.015], [-2.005, 2.835, -4.01], [-4.01, 4.253, -4.01], [-6.015, 2.835, -4.01], [0.0, 4.253, -4.01], [0.0, 0.0, -2.005], [-2.005, 1.418, -2.005], [-4.01, 0.0, -2.005], [-6.015, 1.418, -2.005], [-6.015, 2.835, 0.0], [0.0, 4.253, 0.0], [-2.005, 2.835, 0.0], [-4.01, 4.253, 0.0], [-4.01, 0.0, 2.005], [-6.015, 1.418, 2.005], [0.0, 0.0, 2.005], [-2.005, 1.418, 2.005], [-2.005, 2.835, 4.01], [-4.01, 4.253, 4.01], [-6.015, 2.835, 4.01], [0.0, 4.253, 4.01], [0.0, 0.0, 6.015], [-2.005, 1.418, 6.015], [-4.01, 0.0, 6.015], [-6.015, 1.418, 6.015], [-0.006, 4.223, 7.999], [-4.013, 4.256, 8.042], [-6.003, 2.839, 8.0], [-2.022, 2.842, 8.017], [-8.011, 5.683, 9.939], [-4.024, 5.642, 10.069], [-6.015, 1.422, 9.996], [-2.008, 1.398, 10.036], [-7.768, 4.535, 12.095], [-6.341, 2.481, 12.182], [-3.802, 4.461, 12.283], [-2.169, 2.371, 12.261], [-1.631, 4.409, 13.634], [-4.359, 2.448, 13.639], [-7.106, 0.6, 13.711], [-4.344, 5.345, 14.513], [-1.668, 1.507, 14.524], [-7.022, 3.4, 14.591], [-6.304, 5.273, 15.335], [-0.971, 3.341, 15.352], [-3.632, 1.466, 15.355], [-2.962, 3.364, 16.115], [-5.64, 1.472, 16.134], [-0.303, 5.231, 16.158], [-0.3, 2.399, 17.111], [-5.63, 4.303, 17.09], [-2.964, 0.518, 17.104], [-0.975, 0.53, 17.894], [-6.327, 2.434, 17.883], [-3.65, 4.315, 17.87], [-1.666, 4.333, 18.676], [-7.0, 0.556, 18.671], [-4.333, 2.446, 18.654], [-1.654, 1.495, 19.644], [-7.006, 3.392, 19.642], [-4.338, 5.275, 19.63], [-0.98, 3.373, 20.424], [-6.323, 5.259, 20.428], [-3.654, 1.472, 20.404], [-2.98, 3.339, 21.194], [-0.284, 5.242, 21.216], [-5.643, 1.461, 21.198]]}, "structure_relaxed_in_r2scan": {"lattice_angstrom": [[0.0, 5.671, 0.0], [-8.019, 0.0, 0.0], [1.281, 0.949, 38.246]], "species": ["Pd", "Pd", "Pd", "B", "B", "B", "Pd", "Pd", "Pd", "Pd", "Pd", "Pd", "Ga", "As", "Ga", "As", "As", "As", "Ga", "Ga", "Ga", "Ga", "As", "As", "Ga", "As", "Ga", "As", "Ga", "As", "Ga", "As", "Ga", "As", "Ga", "As", "Ga", "As", "Ga", "As", "Ga", "As", "Ga", "As", "Ga", "As", "Ga", "As", "Ga", "As", "Ga", "As", "As", "As", "Ga", "Ga", "Ga", "Ga", "As", "As", "As", "Ga", "As", "Ga", "Pd", "Pd", "Pd", "Pd", "Pd", "Pd", "B", "B", "B", "Pd", "Pd", "Pd", "Pd", "Pd", "Pd", "B", "B", "B", "Pd", "Pd", "Pd", "Pd", "Pd", "Pd", "B", "B", "B", "Pd", "Pd", "Pd"], "cartesian_positions_angstrom": [[-4.234, 5.254, -16.151], [-1.557, 1.457, -16.099], [-6.919, 3.326, -16.14], [-7.539, 1.396, -15.292], [-4.922, 3.371, -15.32], [-2.254, 5.322, -15.252], [-2.93, 3.4, -14.556], [-5.593, 1.586, -14.412], [-0.313, 5.342, -14.401], [-3.091, 0.547, -13.62], [-0.246, 2.46, -13.7], [-5.684, 4.542, -13.822], [-6.026, 2.695, -12.121], [-7.918, 4.376, -12.132], [-2.144, 2.613, -12.149], [-3.922, 4.295, -12.017], [-6.044, 1.402, -10.05], [-2.035, 1.425, -10.012], [-0.051, 5.662, -10.047], [-4.034, 5.689, -9.999], [-6.031, 2.829, -8.037], [-2.015, 2.846, -8.014], [-0.01, 4.258, -8.032], [-4.026, 4.247, -8.016], [-4.01, 0.0, -6.015], [-6.015, 1.418, -6.015], [0.0, 0.0, -6.015], [-2.005, 1.418, -6.015], [-2.005, 2.835, -4.01], [-4.01, 4.253, -4.01], [-6.015, 2.835, -4.01], [0.0, 4.253, -4.01], [0.0, 0.0, -2.005], [-2.005, 1.418, -2.005], [-4.01, 0.0, -2.005], [-6.015, 1.418, -2.005], [-6.015, 2.835, 0.0], [0.0, 4.253, 0.0], [-2.005, 2.835, 0.0], [-4.01, 4.253, 0.0], [-4.01, 0.0, 2.005], [-6.015, 1.418, 2.005], [0.0, 0.0, 2.005], [-2.005, 1.418, 2.005], [-2.005, 2.835, 4.01], [-4.01, 4.253, 4.01], [-6.015, 2.835, 4.01], [0.0, 4.253, 4.01], [0.0, 0.0, 6.015], [-2.005, 1.418, 6.015], [-4.01, 0.0, 6.015], [-6.015, 1.418, 6.015], [-0.015, 4.243, 8.016], [-4.021, 4.254, 8.031], [-6.026, 2.839, 8.023], [-2.022, 2.827, 8.038], [-8.045, 5.681, 10.001], [-4.057, 5.658, 10.045], [-6.047, 1.418, 10.023], [-2.032, 1.397, 10.051], [-7.943, 4.286, 12.022], [-6.18, 2.598, 12.173], [-3.904, 4.366, 12.122], [-2.019, 2.7, 12.119], [-1.697, 4.564, 13.829], [-4.278, 2.47, 13.707], [-7.14, 0.544, 13.631], [-4.379, 5.357, 14.365], [-1.605, 1.6, 14.423], [-6.967, 3.399, 14.6], [-6.291, 5.333, 15.268], [-0.947, 3.387, 15.328], [-3.557, 1.379, 15.284], [-2.958, 3.334, 16.131], [-5.582, 1.456, 16.122], [-0.265, 5.276, 16.172], [-0.289, 2.424, 17.084], [-5.593, 4.304, 17.017], [-2.954, 0.515, 17.082], [-0.96, 0.567, 17.883], [-6.31, 2.455, 17.834], [-3.624, 4.307, 17.857], [-1.635, 4.361, 18.677], [-6.976, 0.577, 18.65], [-4.337, 2.47, 18.66], [-1.631, 1.522, 19.622], [-7.012, 3.421, 19.584], [-4.316, 5.29, 19.588], [-0.96, 3.397, 20.423], [-6.314, 5.257, 20.391], [-3.645, 1.495, 20.392], [-2.966, 3.357, 21.186], [-0.26, 5.235, 21.257], [-5.634, 1.453, 21.18]]}}, {"contact_face": "(110)", "contact_strains_percent": [4.0, -0.3], "area_angstrom2": 68.2, "formula": "As38B24Ga39Pd57", "electron_barrier_eV": 0.72, "hole_barrier_eV": 0.51, "interface_energy_J_per_m2": 0.66, "rough_electron_barriers_at_the_semiconductors_upper_and_lower_faces_from_the_field_in_its_middle_eV": [0.84, 0.6], "k_mesh": [4, 4, 1], "largest_force_eV_per_angstrom": 0.042, "relaxation_settled": true, "thickest_mixed_layer_angstrom": 1.4, "contact_atoms": 81, "contact_atoms_over_3.6_angstrom_from_the_semiconductors": 48, "structure_from_the_learned_potential": {"lattice_angstrom": [[4.01, 5.671, 0.0], [-8.019, 5.671, 0.0], [-2.197, -2.62, 40.959]], "species": ["Pd", "Pd", "Pd", "B", "B", "B", "B", "B", "B", "Pd", "Pd", "Pd", "Pd", "Pd", "Pd", "Pd", "Pd", "Pd", "Ga", "Ga", "Ga", "As", "As", "Pd", "As", "As", "As", "Ga", "Ga", "Ga", "Ga", "Ga", "Ga", "As", "As", "As", "Ga", "As", "Ga", "As", "Ga", "As", "Ga", "As", "Ga", "As", "Ga", "As", "Ga", "As", "Ga", "As", "Ga", "As", "Ga", "As", "Ga", "As", "Ga", "As", "Ga", "As", "Ga", "As", "Ga", "As", "Ga", "As", "Ga", "As", "Ga", "As", "Ga", "As", "Ga", "As", "Ga", "As", "As", "As", "As", "Ga", "Ga", "Ga", "Ga", "Ga", "Ga", "As", "As", "As", "Pd", "As", "As", "Ga", "Pd", "Ga", "Ga", "As", "Pd", "Pd", "Pd", "Pd", "Pd", "Pd", "Pd", "Pd", "Pd", "B", "B", "B", "B", "Pd", "B", "B", "Pd", "Pd", "Pd", "Pd", "Pd", "Pd", "Pd", "Pd", "Pd", "Pd", "Pd", "B", "B", "B", "B", "B", "B", "Pd", "Pd", "Pd", "Pd", "Pd", "Pd", "Pd", "Pd", "Pd", "Pd", "Pd", "Pd", "B", "B", "B", "B", "B", "B", "Pd", "Pd", "Pd", "Pd", "Pd", "Pd", "Pd", "Pd", "Pd"], "cartesian_positions_angstrom": [[-3.613, 10.402, -15.588], [1.712, 6.623, -15.395], [-0.929, 8.486, -15.372], [-4.789, 8.664, -15.386], [-5.522, 4.847, -15.226], [-0.174, 1.094, -15.203], [0.532, 4.919, -15.137], [-2.178, 6.759, -15.038], [-2.85, 2.962, -14.908], [-6.02, 6.946, -15.046], [-0.7, 3.187, -14.892], [-3.436, 5.054, -14.649], [2.013, 3.884, -13.886], [-0.724, 6.004, -13.729], [-3.522, 7.891, -13.761], [-0.299, 0.868, -13.185], [-6.028, 4.724, -13.201], [-2.566, 2.443, -12.801], [-5.9, 7.287, -12.517], [-0.335, 3.625, -12.376], [-1.239, 8.079, -12.285], [-3.78, 4.525, -12.135], [-4.222, 9.911, -12.089], [1.334, 5.352, -11.773], [-1.942, 1.618, -10.232], [-1.962, 7.206, -10.035], [-5.974, 7.015, -10.059], [-3.906, 5.712, -9.969], [-4.065, 11.372, -9.964], [-0.025, 5.792, -9.845], [-2.016, 2.817, -8.028], [-6.002, 8.494, -8.05], [-1.999, 8.545, -8.0], [-3.984, 4.254, -8.011], [-4.026, 9.921, -8.008], [0.005, 4.221, -8.008], [-4.01, 5.671, -6.015], [-2.005, 7.088, -6.015], [0.0, 0.0, -6.015], [-6.015, 7.088, -6.015], [0.0, 5.671, -6.015], [-2.005, 1.418, -6.015], [-2.005, 8.506, -4.01], [-4.01, 4.253, -4.01], [2.005, 2.835, -4.01], [-4.01, 9.924, -4.01], [-2.005, 2.835, -4.01], [0.0, 4.253, -4.01], [-4.01, 5.671, -2.005], [-2.005, 7.088, -2.005], [0.0, 0.0, -2.005], [-6.015, 7.088, -2.005], [0.0, 5.671, -2.005], [-2.005, 1.418, -2.005], [-2.005, 8.506, 0.0], [-4.01, 4.253, 0.0], [2.005, 2.835, 0.0], [-4.01, 9.924, 0.0], [-2.005, 2.835, 0.0], [0.0, 4.253, 0.0], [-4.01, 5.671, 2.005], [-2.005, 7.088, 2.005], [0.0, 0.0, 2.005], [-6.015, 7.088, 2.005], [0.0, 5.671, 2.005], [-2.005, 1.418, 2.005], [-2.005, 8.506, 4.01], [-4.01, 4.253, 4.01], [2.005, 2.835, 4.01], [-4.01, 9.924, 4.01], [-2.005, 2.835, 4.01], [0.0, 4.253, 4.01], [-4.01, 5.671, 6.015], [-2.005, 7.088, 6.015], [0.0, 0.0, 6.015], [-6.015, 7.088, 6.015], [0.0, 5.671, 6.015], [-2.005, 1.418, 6.015], [-3.999, 4.2, 7.946], [-4.005, 9.924, 8.008], [-0.022, 4.262, 8.064], [-2.011, 8.509, 8.008], [-6.022, 8.532, 8.018], [-1.994, 2.805, 8.081], [-4.0, 5.777, 9.758], [-3.928, 11.322, 10.024], [-0.006, 5.696, 10.073], [-5.98, 7.176, 10.048], [-2.041, 7.193, 10.108], [2.033, 7.035, 10.179], [-3.25, 9.254, 11.43], [-3.769, 4.415, 11.813], [0.11, 4.605, 12.406], [-5.192, 7.852, 12.413], [-2.939, 6.62, 12.705], [1.853, 7.452, 12.67], [-1.252, 8.471, 12.782], [-4.023, 11.139, 12.777], [-5.545, 5.5, 13.359], [0.483, 2.316, 13.444], [-2.007, 4.124, 13.543], [-0.284, 6.524, 14.022], [2.021, 4.715, 14.222], [-3.433, 8.8, 14.23], [-1.924, 1.881, 15.311], [-4.566, 3.656, 15.287], [-7.438, 5.693, 15.36], [-1.894, 7.658, 15.308], [-5.258, 5.711, 15.439], [0.206, 2.11, 15.568], [-2.468, 3.97, 15.626], [-3.131, 5.996, 15.608], [0.854, 5.845, 15.687], [-4.587, 9.575, 15.79], [-5.719, 7.793, 15.8], [-0.365, 4.11, 15.888], [-0.519, 6.893, 16.836], [-3.028, 8.719, 16.912], [2.243, 5.055, 17.004], [-2.825, 3.472, 17.63], [-5.463, 5.394, 17.554], [-0.134, 1.657, 17.622], [-0.15, 4.454, 18.697], [-2.82, 6.31, 18.619], [-5.484, 8.235, 18.647], [-0.71, 6.496, 18.945], [-3.368, 8.367, 18.959], [1.972, 4.612, 19.041], [-1.373, 2.72, 19.008], [-4.048, 4.595, 18.964], [-6.704, 6.489, 18.923], [1.396, 6.67, 19.3], [-1.253, 8.53, 19.269], [-3.909, 10.427, 19.263], [-2.594, 3.838, 20.348], [-5.263, 5.715, 20.292], [0.1, 1.926, 20.319], [-0.973, 6.103, 21.047], [-3.649, 7.969, 21.013], [1.658, 4.206, 21.051], [1.667, 7.068, 22.104], [-0.958, 8.932, 22.063], [-3.645, 10.82, 22.086], [-2.871, 3.44, 22.43], [-5.532, 5.309, 22.349], [-0.206, 1.546, 22.346], [0.437, 5.355, 22.445], [-2.176, 7.202, 22.381], [-4.869, 9.095, 22.371], [-0.76, 3.603, 22.713], [-3.416, 5.485, 22.695], [-6.091, 7.359, 22.63], [-0.811, 6.414, 23.844], [-3.374, 8.326, 23.717], [1.931, 4.567, 23.723], [-3.18, 3.036, 24.499], [-5.715, 4.89, 24.427], [-0.499, 1.202, 24.385]]}, "structure_relaxed_in_r2scan": {"lattice_angstrom": [[4.01, 5.671, 0.0], [-8.019, 5.671, 0.0], [-2.092, -2.542, 40.989]], "species": ["Pd", "Pd", "Pd", "B", "B", "B", "B", "B", "B", "Pd", "Pd", "Pd", "Pd", "Pd", "Pd", "Pd", "Pd", "Pd", "Ga", "Ga", "Ga", "As", "As", "Pd", "As", "As", "As", "Ga", "Ga", "Ga", "Ga", "Ga", "Ga", "As", "As", "As", "Ga", "As", "Ga", "As", "Ga", "As", "Ga", "As", "Ga", "As", "Ga", "As", "Ga", "As", "Ga", "As", "Ga", "As", "Ga", "As", "Ga", "As", "Ga", "As", "Ga", "As", "Ga", "As", "Ga", "As", "Ga", "As", "Ga", "As", "Ga", "As", "Ga", "As", "Ga", "As", "Ga", "As", "As", "As", "As", "Ga", "Ga", "Ga", "Ga", "Ga", "Ga", "As", "As", "As", "Pd", "As", "As", "Ga", "Pd", "Ga", "Ga", "As", "Pd", "Pd", "Pd", "Pd", "Pd", "Pd", "Pd", "Pd", "Pd", "B", "B", "B", "B", "Pd", "B", "B", "Pd", "Pd", "Pd", "Pd", "Pd", "Pd", "Pd", "Pd", "Pd", "Pd", "Pd", "B", "B", "B", "B", "B", "B", "Pd", "Pd", "Pd", "Pd", "Pd", "Pd", "Pd", "Pd", "Pd", "Pd", "Pd", "Pd", "B", "B", "B", "B", "B", "B", "Pd", "Pd", "Pd", "Pd", "Pd", "Pd", "Pd", "Pd", "Pd"], "cartesian_positions_angstrom": [[-3.662, 10.41, -15.573], [1.67, 6.594, -15.311], [-0.998, 8.494, -15.422], [-4.84, 8.673, -15.402], [-5.556, 4.857, -15.212], [-0.215, 1.095, -15.198], [0.465, 4.915, -15.18], [-2.255, 6.76, -15.117], [-2.916, 2.959, -14.96], [-6.054, 6.963, -15.079], [-0.754, 3.198, -15.026], [-3.493, 5.044, -14.612], [1.968, 3.903, -13.884], [-0.79, 6.081, -13.79], [-3.524, 7.923, -13.788], [-0.281, 1.013, -13.156], [-6.068, 4.82, -13.175], [-2.558, 2.54, -12.866], [-5.877, 7.357, -12.517], [-0.406, 3.798, -12.546], [-1.343, 8.044, -12.256], [-3.914, 4.434, -12.064], [-4.246, 9.998, -12.126], [1.249, 5.534, -11.919], [-1.854, 1.576, -10.231], [-1.936, 7.166, -9.984], [-5.929, 7.032, -10.049], [-3.882, 5.698, -9.958], [-3.989, 11.353, -9.94], [0.06, 5.8, -9.836], [-2.007, 2.794, -8.049], [-5.988, 8.489, -8.043], [-1.982, 8.536, -7.989], [-3.97, 4.246, -8.003], [-4.001, 9.908, -7.986], [0.018, 4.21, -8.003], [-4.01, 5.671, -6.015], [-2.005, 7.088, -6.015], [0.0, 0.0, -6.015], [-6.015, 7.088, -6.015], [0.0, 5.671, -6.015], [-2.005, 1.418, -6.015], [-2.005, 8.506, -4.01], [-4.01, 4.253, -4.01], [2.005, 2.835, -4.01], [-4.01, 9.924, -4.01], [-2.005, 2.835, -4.01], [0.0, 4.253, -4.01], [-4.01, 5.671, -2.005], [-2.005, 7.088, -2.005], [0.0, 0.0, -2.005], [-6.015, 7.088, -2.005], [0.0, 5.671, -2.005], [-2.005, 1.418, -2.005], [-2.005, 8.506, 0.0], [-4.01, 4.253, 0.0], [2.005, 2.835, 0.0], [-4.01, 9.924, 0.0], [-2.005, 2.835, 0.0], [0.0, 4.253, 0.0], [-4.01, 5.671, 2.005], [-2.005, 7.088, 2.005], [0.0, 0.0, 2.005], [-6.015, 7.088, 2.005], [0.0, 5.671, 2.005], [-2.005, 1.418, 2.005], [-2.005, 8.506, 4.01], [-4.01, 4.253, 4.01], [2.005, 2.835, 4.01], [-4.01, 9.924, 4.01], [-2.005, 2.835, 4.01], [0.0, 4.253, 4.01], [-4.01, 5.671, 6.015], [-2.005, 7.088, 6.015], [0.0, 0.0, 6.015], [-6.015, 7.088, 6.015], [0.0, 5.671, 6.015], [-2.005, 1.418, 6.015], [-4.005, 4.187, 7.925], [-4.002, 9.928, 7.987], [-0.035, 4.259, 8.061], [-2.017, 8.505, 7.986], [-6.023, 8.537, 8.026], [-1.999, 2.788, 8.096], [-4.016, 5.784, 9.718], [-3.923, 11.285, 10.043], [-0.069, 5.7, 10.069], [-5.987, 7.178, 10.056], [-2.076, 7.212, 10.039], [2.014, 6.974, 10.156], [-3.168, 9.148, 11.434], [-3.838, 4.492, 11.801], [0.004, 4.636, 12.408], [-5.14, 7.89, 12.434], [-2.882, 6.541, 12.864], [1.971, 7.226, 12.701], [-1.198, 8.473, 12.827], [-3.978, 11.092, 12.713], [-5.518, 5.593, 13.419], [0.495, 2.332, 13.426], [-2.098, 3.929, 13.497], [-0.329, 6.51, 14.08], [2.01, 4.738, 14.134], [-3.375, 8.823, 14.235], [-1.949, 1.816, 15.37], [-4.624, 3.616, 15.355], [-7.437, 5.663, 15.402], [-1.924, 7.603, 15.334], [-5.255, 5.696, 15.502], [0.187, 2.071, 15.55], [-2.498, 3.903, 15.585], [-3.143, 5.923, 15.669], [0.836, 5.793, 15.715], [-4.582, 9.561, 15.759], [-5.723, 7.791, 15.779], [-0.381, 4.07, 15.826], [-0.555, 6.823, 16.865], [-3.111, 8.609, 16.914], [2.223, 4.971, 16.986], [-2.762, 3.569, 17.622], [-5.452, 5.408, 17.576], [-0.101, 1.692, 17.613], [-0.145, 4.45, 18.729], [-2.815, 6.318, 18.75], [-5.486, 8.227, 18.704], [-0.699, 6.502, 18.963], [-3.347, 8.386, 18.987], [1.981, 4.614, 19.041], [-1.364, 2.72, 18.988], [-4.03, 4.612, 18.986], [-6.709, 6.499, 18.94], [1.414, 6.682, 19.251], [-1.223, 8.561, 19.176], [-3.898, 10.444, 19.219], [-2.609, 3.776, 20.356], [-5.285, 5.705, 20.306], [0.072, 1.905, 20.326], [-0.923, 6.177, 21.046], [-3.606, 8.036, 21.035], [1.708, 4.252, 21.056], [1.686, 7.066, 22.207], [-0.969, 8.95, 22.1], [-3.646, 10.834, 22.165], [-2.87, 3.447, 22.427], [-5.524, 5.331, 22.345], [-0.186, 1.572, 22.353], [0.462, 5.362, 22.434], [-2.162, 7.222, 22.395], [-4.852, 9.114, 22.396], [-0.746, 3.645, 22.655], [-3.396, 5.508, 22.632], [-6.068, 7.391, 22.604], [-0.806, 6.395, 23.839], [-3.379, 8.306, 23.75], [1.914, 4.546, 23.746], [-3.137, 3.126, 24.491], [-5.675, 4.981, 24.422], [-0.416, 1.316, 24.406]]}}], "notes_on_the_results": {"notes": ["the search could add or remove atoms at the chemical potentials given, as if from a reservoir, and the interface energy includes what that gained; had the two crystals been their only source, with pure elements left over, the same cells would give 0.88 J/m², or less if those elements reacted in turn", "the calculated gap is 0.2 to 0.4 eV narrower than the measured one"]}, "run_times": ["structure search with the learned potential PET-MAD, 2 runs (94 to 158 atoms): 611 to 1,043 s each on 16 vCPUs (AMD EPYC).", "r²SCAN relaxation in our DFT code, 2 runs (94 to 158 atoms): 147 to 646 s each on 16 vCPUs (AMD EPYC, Intel Xeon).", "r²SCAN single point in our DFT code (94 atoms): 467 s on 16 vCPUs (AMD EPYC).", "r²SCAN single point in our DFT code (158 atoms): 266 s on 60 vCPUs (AMD EPYC)."]}